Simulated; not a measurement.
{"formula": "La4ScAg", "space_group": "P4/mmm", "property": "orbital make-up of the electronic states", "method": {"name": "r²SCAN, with Löwdin's projections of the states", "program": "our DFT code", "known_error": "In our tests on 61 crystals, our DFT code and VASP agreed within 0.05 eV on a centre and 1 point on a share nine times in ten, but another choice of orbitals often changes a share by 10 to 60% of itself, and typically moves a centre by 0.1 eV, or by 0.3 for an early metal's d and 0.7 for a metal's p."}, "notes": ["Our DFT code projects the states on free atoms' orbitals, made orthogonal by Löwdin's method, and our own script averages over energy, so counts and shares are approximate.", "A shell's centre is the mean energy of the middle 80% of its filled states, over all its element's atoms, and its marks are the means around their 10% and 90% points. Its count includes its share of the bonds, so a formally empty shell has one too.", "Energies are from the Fermi level, and states are counted down to −12 eV, or −17 for La 5d and Sc 3d. A shell may have gaps between its marks, so its centre is a mean and needn't be a level. Weight in a distant band can pull a mark far out, and the centre too.", "Densities of states are of both spins, and are converged to about 5%, except beside narrow peaks and in dips. Those at the Fermi level are averaged over about 0.1 eV, so beside a steep edge they take in its tail.", "The rest of the states lies in shells that aren't named, such as most elements' outer s, or in no orbital, as between the atoms. Most metals' empty p shells aren't projected on, so their neighbours' counts and shares take in part of that weight.", "The d shells of La and Sc are wide enough to take in part of the neighbours' states, so their weight in the filled states and at the Fermi level can be too high.", "The f shell of La is empty in the free atom, so its count is mixed in from other states, and its weight in the filled states and at the Fermi level depends much on the projection.", "The remaining notes are on the crystal's structure and ground state.", "r²SCAN can give a metal moments that are too large, or that the real one lacks, and can choose the wrong order."], "values": {"filled_shells": {"La 5d": {"electrons_per_atom": 2.4, "centre_eV": -1.02, "lower_mark_eV": -2.8, "upper_mark_eV": -0.2}, "La 4f": {"electrons_per_atom": 0.1, "centre_eV": -0.71, "lower_mark_eV": -2.8, "upper_mark_eV": -0.1}, "Sc 3d": {"electrons_per_atom": 1.6, "centre_eV": -0.74, "lower_mark_eV": -1.5, "upper_mark_eV": -0.2}, "Ag 4d": {"electrons_per_atom": 9.7, "centre_eV": -5.04, "lower_mark_eV": -5.2, "upper_mark_eV": -4.8}}, "states_at_the_fermi_level_per_eV_per_atom": 0.93, "mean_states_per_eV_per_atom_in_ranges_from_the_fermi_level": {"−1.5 to 0 eV": 1.25, "−0.3 to 0 eV": 1.07, "0 to 0.3 eV": 1.11, "0 to 1.5 eV": 1.55}, "shares_at_the_fermi_level_percent": {"La 5d": 64, "Sc 3d": 16, "La 4f": 7, "Ag 4d": 1, "the rest": 13}, "states_at_the_fermi_level_per_eV_per_atom_of_its_element": {"La 5d": 0.89, "La 4f": 0.094, "Sc 3d": 0.91, "Ag 4d": 0.049}}, "structure": {"cell": {"a": 3.758, "c": 13.872}, "sites": [["La", "2g", 0, 0, 0.3602], ["La", "2h", 0.5, 0.5, 0.1692], ["Sc", "1a", 0, 0, 0], ["Ag", "1d", 0.5, 0.5, 0.5]], "relaxed_in": "r²SCAN", "starting_structure": "a calculated one from the Alexandria database"}, "ground_state": {"method": "r²SCAN", "program": "our DFT code", "energy_above_hull_meV_per_atom": 39, "magnetic_order": "ferrimagnetic"}, "notes_on_the_results": {"notes": ["Within 1.5 eV of the Fermi level the density of states, per eV and atom and averaged over about 0.1 eV, is highest (2.15) at +1.25 eV. Within 1.5 eV of the Fermi level it is lowest (0.82) at the lower end of that range."]}, "run_times": {"this_property": ["Our DFT code, r²SCAN single point with density of states, 4 runs (6 atoms, 1,620-point k-mesh for the density of states, spin-polarised): from 31 s (300 k-points) to 67 s (784 k-points) on 16 vCPUs (AMD EPYC), summing to 3.2 min."]}}